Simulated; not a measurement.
{"formula": "SrYPd2In4", "space_group": "Amm2", "property": "electric field gradients and quadrupole couplings", "method": {"name": "r²SCAN", "program": "our DFT code", "known_error": "In our tests on 74 crystals, 83 quadrupole couplings of various elements lay typically 10% from the measured ones, and within 25% four times in five, though small ones can be far off."}, "notes": ["The gradients are for atoms at rest. Vzz is the tensor's principal value of largest size. A coupling is the size of eQVzz/h, for the isotope's tabulated quadrupole moment Q (Stone, IAEA, INDC(NDS)-0833, 2021). A site's number counts its element's sites in the structure's order.", "Spin–orbit coupling is left out, which can move the gradients at and beside In. In our tests it moved some heavy elements' by next to nothing, and Bi's in Bi₂Se₃ by over half."], "caution": "Some of these results are doubtful; see the notes after them.", "values": {"sites": {"Sr": {"Vzz_1e21_V_per_m2": 4.01, "asymmetry": 0.55, "isotope": "87Sr", "quadrupole_coupling_size_MHz": 29.6, "highest_NQR_line_MHz": 4.81}, "Y": {"Vzz_1e21_V_per_m2": 6.97, "asymmetry": 0.76}, "Pd1": {"Vzz_1e21_V_per_m2": 6.13, "asymmetry": 0.62, "isotope": "105Pd", "quadrupole_coupling_size_MHz": 97.9, "highest_NQR_line_MHz": 27.6}, "Pd2": {"Vzz_1e21_V_per_m2": -4.05, "asymmetry": 0.15, "isotope": "105Pd", "quadrupole_coupling_size_MHz": 64.6, "highest_NQR_line_MHz": 19.3}, "In1": {"Vzz_1e21_V_per_m2": 8.36, "asymmetry": 0.45, "Vzz_axis": "along c", "isotope": "115In", "quadrupole_coupling_size_MHz": 156, "highest_NQR_line_MHz": 25.6}, "In2": {"Vzz_1e21_V_per_m2": 7.97, "asymmetry": 0.09, "Vzz_axis": "at 50° to its shortest bond (to Pd)", "isotope": "115In", "quadrupole_coupling_size_MHz": 149, "highest_NQR_line_MHz": 24.8}}}, "structure": {"cell": {"a": 7.702, "b": 4.523, "c": 10.648}, "sites": [["Sr", "2a", 0, 0, 0], ["Y", "2b", 0.5, 0, 0.1385], ["Pd", "2a", 0, 0, 0.2821], ["Pd", "2b", 0.5, 0, 0.8564], ["In", "4c", 0.203, 0, 0.7113], ["In", "4c", 0.3066, 0, 0.4245]], "relaxed_in": "r²SCAN", "starting_structure": "a calculated one from the Open Quantum Materials Database"}, "ground_state": {"method": "r²SCAN", "program": "our DFT code", "energy_above_hull_meV_per_atom": 29, "magnetic_order": "none"}, "notes_on_the_results": {"notes": ["By Löwdin's projections, In1's p orbital along the axis of Vzz holds 0.67 electrons, and the two across it 0.77 each on average; In2's p orbital along the axis of Vzz holds 0.70 electrons, and the two across it 0.78 each on average. These counts move charge from anions to cations, so they compare only between sites with like neighbours, and to about 0.03 electron. In our tests an imbalance of under 0.2 electron followed the gradient poorly.", "The gradient at Pd1 and Pd2 is what is left of large parts that cancel. In our repeats of gradients over 0.3 × 10²¹ V/m² that passed our other checks, our DFT code's and VASP's sizes differed by over a quarter at 3 of 36 sites of Pd and 12 of 55 of Pt.", "At Sr, Y, Pd1 and Pd2, a coarser mesh of k-points may change the gradient by up to a quarter, or by 0.04 × 10²¹ V/m² where it is small."]}, "run_times": {"this_property": ["Our DFT code, r²SCAN single point with electric field gradients, 2 runs (8 atoms): 23 s (960 k-points) and 31 s (2,240 k-points) on 16 vCPUs (AMD EPYC).", "Our DFT code, r²SCAN single point (8 atoms, 540 k-points): 38 s on 4 vCPUs (AMD EPYC).", "Together these used 17 vCPU-minutes."]}}